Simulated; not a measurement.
{"film": "amorphous TiO₂", "gas": "He", "method": "Plane-wave PAW DFT in VASP 6.6.1, at Γ, in fixed periodic cells with one neutral molecule or atom of the gas. The learned potential PET-MAD-S 1.6, with D3, proposed the sites and paths, and chose the optimiser's steps. Any structure here was then relaxed on r²SCAN+rVV10's own forces, with a cutoff of 400 eV and VASP's standard PAW datasets for most non-metals. Those settings also gave the vibrations, and leave multiple bonds such as N₂'s about 1% too long. Energies are single points at those structures, with more accurate datasets and a cutoff of 600 eV, in r²SCAN+rVV10, rev-vdW-DF2, PBE0-D3(BJ) and r²SCAN. The last lacks long-range dispersion, and any of them may prefer another site or path than the first's. Spin is assumed to be absent. Energies have no zero-point or thermal term, unless they say so.", "cells": "The film is modelled by 6 periodic cells, with no surface, which were chosen from 8 for a low energy and a wide gap. First the learned potential PET-MAD-S 1.6 quenched them from the melt at a median of about 50 K/ps, with springs to keep hot anions from pairing. r²SCAN, in an earlier build of our DFT code, then aged each by keeping whichever of over 100 local disturbances lowered it, and r²SCAN+rVV10 relaxed it to zero stress. This case tried 5 of them, with their atoms relaxed again in VASP.", "check_against_measurements": "This case has no verdict of its own. r²SCAN+rVV10's medians, with zero-point energy, were compared with measurements by marks that were set beforehand. For He, Ne, H₂, O₂, Ar and N₂ in plain, melt-quenched amorphous SiO₂ they're 0.07 eV from silica glass's heats of solution on average, and five bind too strongly. That passes the mark of 0.1 eV, but is 64% of their mean size, so it shows little more than that they're small. SiO₂ of ordinary density that was built by bond switching does the same.", "known_errors": "These are in r²SCAN+rVV10, with percentages of the values' mean size. A case's cells scatter by 0.12 eV (33%) on average, as a standard deviation, so a median of five is itself rough. In cells of 22 films, nearly all of light elements, eight k-points, relaxing at the final settings, or single points in a second code (our DFT code) each moved the value by at most 0.006 eV (under 2%) on average, as did eight copies of the cell with one molecule, in the learned potential. A harder search from another seed found a site more than 0.05 eV lower in 1 of 30 cells, by 0.38 eV (57% of that one).", "film_alone": {"atoms_in_a_cell": {"O": 72, "Ti": 36}, "density_g_per_cm3": 3.84, "median_gap_at_Γ_eV": {"r²SCAN+rVV10": 3.0, "rev-vdW-DF2": 2.62, "PBE0-D3(BJ)": 4.96, "r²SCAN": 2.99}}, "definitions": "A cell's energy of solution is that of moving one molecule or atom from the vacuum to the lowest site found in that cell, and is negative where it binds. The gas has to stay whole, with no new covalent bond, though it may bind to a metal's ion, and H₂O, NH₃, HF and H₂ to any cation. The potential relaxed it from dozens of starts in each cell, and r²SCAN+rVV10 from the lowest few of those. A real film also has rare sites that cells so small lack, which could hold the first of a gas more tightly. The gas's vibrations are harmonic, with the film held. One whose force constant is negative or under 0.05 eV/Å² is listed as soft, and is raised to that wherever it's used. The film's strain energy is that of its atoms as they stand, with the gas taken away, minus the relaxed film's. Two of the film's atoms count as bonded up to 0.33 Å beyond their covalent radii's sum, but not a metal to a metal, Si or Ge, nor two cations that only share an edge. A bond is listed as broken or made only if their distance also changes by more than 0.5 Å.", "cells_with_a_value": 5, "median_energy_of_solution_eV": {"r²SCAN+rVV10": 0.12, "rev-vdW-DF2": 0.16, "PBE0-D3(BJ)": 0.12, "r²SCAN": 0.19}, "methods_with_dispersion_agree": {"on_the_sign": true, "spread_eV": 0.04, "as_a_percent_of_r²SCAN+rVV10's": 33}, "r²SCAN+rVV10's_median_with_the_gas's_zero-point_energy_eV": 0.17, "by_cell": {"cell 1": {"energy_above_the_free_gas_eV": {"r²SCAN+rVV10": 0.08, "rev-vdW-DF2": 0.13, "PBE0-D3(BJ)": 0.1, "r²SCAN": 0.15}, "r²SCAN+rVV10": {"zero-point_energy_above_the_free_gas's_eV": 0.05, "gas's_wavenumbers_per_cm": [220, 280, 320], "nearest_contacts_Å": "He···O 2.52, He···O 2.55, He···O 2.55, He···O 2.60, He···Ti 2.66, He···O 2.67", "gas's_Bader_charge": -0.02, "from_its_centre_to_the_untouched_film's_nearest_atom_Å": 2.49, "film's_largest_move_Å": "O 0.06", "film's_strain_energy_eV": 0.01, "film's_bonds_changed": "none", "film's_atoms_within_4_Å_of_that_centre": "O 0.06 0.57 2.46; O 1.54 1.00 -1.77; O -0.74 2.35 0.68; O -2.57 0.34 -0.25; Ti -0.04 -2.65 0.18; O 0.99 -1.89 1.61; O 1.49 -2.08 -0.89; O -1.40 -2.17 -1.04; Ti 1.62 -0.71 -2.22; O -1.13 1.86 -1.91; O -1.40 -2.08 1.48; O -0.16 -1.01 -2.77; O 2.57 0.34 1.93; Ti -0.41 -1.20 2.97; Ti -2.44 2.13 -0.17; Ti -2.96 -1.43 -0.10; Ti -0.97 2.15 2.60; Ti 0.63 2.39 -2.51; O -2.57 1.35 2.28"}}, "cell 2": {"energy_above_the_free_gas_eV": {"r²SCAN+rVV10": 0.02, "rev-vdW-DF2": 0.04, "PBE0-D3(BJ)": 0.02, "r²SCAN": 0.08}, "r²SCAN+rVV10": {"zero-point_energy_above_the_free_gas's_eV": 0.03, "gas's_wavenumbers_per_cm": [80, 230, 250], "nearest_contacts_Å": "He···O 2.62, He···O 2.71, He···O 2.72, He···O 2.73, He···O 2.75, He···O 2.91", "gas's_Bader_charge": -0.02, "from_its_centre_to_the_untouched_film's_nearest_atom_Å": 2.58, "film's_largest_move_Å": "O 0.04", "film's_strain_energy_eV": 0.0, "film's_bonds_changed": "none", "film's_atoms_within_4_Å_of_that_centre": "O -1.28 -0.02 2.28; O -0.77 -0.22 -2.58; O 1.39 2.33 0.02; O -2.19 -1.56 -0.49; O 2.57 -0.54 -0.80; O 2.15 0.78 1.80; Ti 2.83 1.12 -0.04; Ti -1.42 -1.85 -2.08; O -2.13 2.32 0.70; O 0.29 -2.67 -1.84; Ti -1.96 1.61 2.36; O 1.30 -1.48 2.85; Ti -0.35 -1.17 3.40; O -1.56 2.50 -2.13; O -0.22 2.49 2.63; Ti -2.49 -2.46 1.04; Ti 1.55 2.64 2.09; O -3.42 1.02 -1.37; O -0.93 -3.69 0.43; Ti -2.39 0.93 -2.85; O -1.51 -2.54 2.69"}}, "cell 3": {"energy_above_the_free_gas_eV": {"r²SCAN+rVV10": 0.13, "rev-vdW-DF2": 0.16, "PBE0-D3(BJ)": 0.14, "r²SCAN": 0.2}, "r²SCAN+rVV10": {"zero-point_energy_above_the_free_gas's_eV": 0.05, "gas's_wavenumbers_per_cm": [180, 230, 380], "nearest_contacts_Å": "He···O 2.41, He···O 2.48, He···O 2.56, He···O 2.66, He···O 2.74, He···O 2.89", "gas's_Bader_charge": -0.02, "from_its_centre_to_the_untouched_film's_nearest_atom_Å": 2.35, "film's_largest_move_Å": "O 0.06", "film's_strain_energy_eV": 0.01, "film's_bonds_changed": "none", "film's_atoms_within_4_Å_of_that_centre": "O 0.14 1.91 1.46; O -0.89 -2.23 -0.59; O -1.03 -0.38 -2.31; O 1.82 0.09 -1.93; O 0.19 -1.98 1.88; O 2.51 -0.50 1.33; O -2.12 1.98 -0.41; Ti 2.10 1.35 1.76; O -2.47 -0.92 1.61; Ti -1.42 -2.49 1.18; Ti 0.67 -1.02 -2.88; O 2.79 1.44 -0.05; Ti 3.08 -0.47 -0.55; O 2.29 -2.20 -0.49; Ti -0.66 3.20 0.28; Ti -2.23 1.12 -2.17; O 0.73 3.09 -0.90; Ti 1.89 -2.39 1.43; O 1.09 0.65 3.21; Ti -2.27 -2.03 -1.68; O -3.25 -0.43 -1.22; Ti -0.60 1.78 3.24; O -2.49 1.65 2.33; O 0.84 -2.73 -2.57; O -1.07 2.33 -2.87"}}, "cell 4": {"energy_above_the_free_gas_eV": {"r²SCAN+rVV10": 0.12, "rev-vdW-DF2": 0.16, "PBE0-D3(BJ)": 0.12, "r²SCAN": 0.19}, "r²SCAN+rVV10": {"zero-point_energy_above_the_free_gas's_eV": 0.05, "gas's_wavenumbers_per_cm": [210, 270, 320], "nearest_contacts_Å": "He···O 2.46, He···O 2.48, He···O 2.52, He···O 2.57, He···Ti 2.68, He···O 2.70", "gas's_Bader_charge": -0.02, "from_its_centre_to_the_untouched_film's_nearest_atom_Å": 2.41, "film's_largest_move_Å": "O 0.06", "film's_strain_energy_eV": 0.01, "film's_bonds_changed": "none", "film's_atoms_within_4_Å_of_that_centre": "O 1.82 0.80 1.45; O 0.24 -2.22 1.08; O 1.31 0.10 -2.15; O -2.13 1.11 0.91; Ti -2.64 0.04 -0.48; O -1.76 0.88 -1.84; O -2.18 -1.72 -0.35; Ti -0.30 0.35 -2.94; O 1.35 2.63 -0.72; O 2.86 -1.53 0.42; Ti 2.49 -0.69 2.15; Ti 2.43 2.30 0.59; O 0.84 -0.72 3.26; O -0.82 -1.49 -3.02; Ti -1.26 -3.27 0.62; Ti 1.83 -3.11 0.58; O -1.83 -2.13 2.51; O -0.19 2.40 -3.01; O 1.81 -3.15 -1.39; Ti 3.01 0.59 -2.40; O -0.97 -3.56 -1.27; O 3.70 1.18 -0.67; O -1.81 3.48 -0.42; Ti -2.48 2.87 1.10"}}, "cell 5": {"energy_above_the_free_gas_eV": {"r²SCAN+rVV10": 0.15, "rev-vdW-DF2": 0.2, "PBE0-D3(BJ)": 0.14, "r²SCAN": 0.22}, "r²SCAN+rVV10": {"zero-point_energy_above_the_free_gas's_eV": 0.05, "gas's_wavenumbers_per_cm": [190, 280, 350], "nearest_contacts_Å": "He···O 2.40, He···O 2.51, He···O 2.53, He···O 2.63, He···O 2.67, He···Ti 2.86", "gas's_Bader_charge": -0.03, "from_its_centre_to_the_untouched_film's_nearest_atom_Å": 2.32, "film's_largest_move_Å": "O 0.08", "film's_strain_energy_eV": 0.02, "film's_bonds_changed": "none", "film's_atoms_within_4_Å_of_that_centre": "O 1.56 -1.43 1.15; O 1.22 0.00 -2.19; O -2.53 0.04 -0.17; O -0.31 1.96 1.73; O -1.00 1.95 -1.52; Ti -0.43 2.83 0.09; O 1.28 2.45 -0.75; O -1.67 -1.06 -2.13; O -1.32 -0.64 2.54; Ti 0.43 -1.45 2.56; O -0.89 -2.88 -0.15; Ti -2.30 -1.90 -0.53; Ti 0.67 1.64 -2.49; Ti -2.41 0.72 -2.15; Ti -3.16 1.12 1.24; O 0.32 -2.46 -2.66; O -2.42 2.82 0.44; O 1.19 0.17 3.54; O 3.40 1.07 1.38; O 2.39 -2.66 -1.35; Ti 0.29 1.77 3.39; Ti 2.66 -2.74 0.57; O -1.02 0.71 -3.69; Ti 2.16 -1.48 -2.93; Ti 0.44 -3.71 -1.33; O -0.28 -3.06 2.53"}}}, "run_times": ["r²SCAN+rVV10 relaxation and vibrations of the free gas, in VASP (1 atoms): 45 s on 16 vCPUs (AMD EPYC).", "single points in r²SCAN+rVV10, then rev-vdW-DF2, then r²SCAN, then PBE0-D3(BJ), in VASP, 16 runs (1 to 109 atoms): 185 to 9,294 s each on 16 vCPUs (AMD EPYC, Intel Xeon).", "r²SCAN+rVV10 relaxation of the film alone, in VASP, 7 runs (108 atoms): 381 to 1,161 s each on 16 vCPUs (AMD EPYC, Intel Xeon).", "the search for sites and paths with the learned potential PET-MAD-S 1.6, 5 runs (109 atoms): 1,552 to 3,889 s each on 16 vCPUs (AMD EPYC).", "r²SCAN+rVV10 relaxation of the gas at a site, in VASP, 19 runs (109 atoms): 295 to 505 s each on 16 vCPUs (AMD EPYC, Intel Xeon).", "r²SCAN+rVV10 search for the saddle at a top, in VASP, 30 runs (109 atoms): 513 to 2,606 s each on 16 vCPUs (AMD EPYC, Intel Xeon).", "r²SCAN+rVV10 relaxations from both sides of the highest top, in VASP, 5 runs (109 atoms): 1,472 to 3,202 s each on 16 vCPUs (AMD EPYC, Intel Xeon).", "single points in r²SCAN+rVV10, in VASP, 10 runs (108 atoms): 411 to 740 s each on 16 vCPUs (AMD EPYC, Intel Xeon).", "r²SCAN+rVV10 vibrations of the gas in the held film, in VASP, 10 runs (109 atoms): 477 to 764 s each on 16 vCPUs (AMD EPYC, Intel Xeon)."]}